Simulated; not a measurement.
{"formula": "TlCuFeSe2", "space_group": "I-4m2", "property": "refractive index and optical absorption", "method": {"name": "r²SCAN by independent particles, moved to HSE06's gap, without excitons, local fields, phonons or spin–orbit coupling", "program": "dft", "known_error": "In our test on PbTe, whose gap spin–orbit coupling nearly closes, this method falsely made it a solar cell of 28% efficiency."}, "notes": ["Spin–orbit coupling, which is left out, may change the gap and this spectrum.", "HSE06 can open a false gap in a magnetic chalcogenide, pnictide or intermetallic compound of V, Cr, Fe, Co or Ni that is really a metal, or make a real gap far too wide: in one of our tests three times the measured one.", "The onsets share the error of HSE06's gap. In our tests on 44 magnetic insulators of 3d metals, HSE06 missed the measured gap, mostly an edge of absorption, by 0.7 eV on average, and was usually too wide.", "The remaining notes are on the crystal's structure and ground state.", "The ground state's two gaps alone don't show whether spin–orbit coupling has inverted the bands.", "r²SCAN's large moments can open a gap in a chalcogenide or pnictide of Fe, Co or Ni that is really a metal, as FeSe is, though a real gap may also be over twice as wide.", "r²SCAN can choose the wrong magnetic order, or give one to a crystal that really has none."], "caution": "Some of these results are doubtful; see the notes after them.", "values": {"refractive_index_at_long_wavelengths": 3.05, "electronic_permittivity": 9.32, "refractive_index_at_589_nm": 3.07, "refractive_index_at_589_nm_by_polarisation": {"across c": 3.15, "along c": 2.91}, "birefringence_at_long_wavelengths": 0.095, "birefringence_at_589_nm": 0.423, "abbe_number": null, "onset_of_direct_absorption_at_1_per_μm_eV": 1.83, "onset_above_band_gap_eV": 0.5, "onset_of_direct_absorption_at_10_per_μm_eV": 1.93, "direct_absorption_at_589_nm_per_μm": 21, "efficiency_of_an_ideal_solar_cell_0.5_μm_thick_by_direct_absorption_percent": 17.5}, "structure": {"cell": {"a": 3.969, "c": 14.096}, "sites": [["Tl", "2a", 0, 0, 0], ["Cu", "2c", 0, 0.5, 0.25], ["Fe", "2d", 0, 0.5, 0.75], ["Se", "4e", 0, 0, 0.3552]], "relaxed_in": "r²SCAN", "starting_structure": "a calculated one from the Materials Project"}, "ground_state": {"method": "r²SCAN", "program": "dft", "energy_above_hull_meV_per_atom": 45, "magnetic_order": "antiferromagnetic", "kind_of_order_is_decided_in_this_method": false}, "notes_on_the_results": {"notes": ["Spin–orbit coupling takes much of r²SCAN's gap, so this spectrum, which lacks it, may be far from the real one.", "Every transition is moved up by 1.38 eV, which makes the least direct gap 1.83 eV, as in HSE06. The band gap in HSE06 is 1.33 eV, and without phonons nothing is absorbed between the two.", "The transition across r²SCAN's least direct gap is weak: its Kane energy 2|p|²/m is 0.07 eV, as a mean over polarisations (0.11 across c and 0.00 along c). The first transition at that point whose mean Kane energy is 1 eV or more lies 2.54 eV higher. But absorption is strong just above that gap, so the transition across the least direct gap doesn't describe the edge.", "The polarisations' onsets lie close together: their spread, from where one reaches 1 per μm to where all do, is 0.03 eV.", "Up to 9 eV, the mean ε₂, smoothed by 0.1 eV, has peaks of 7.4 at 2.0 eV, 9.6 at 3.3 eV and 8.3 at 6.0 eV.", "Light of 589 nm lies above the direct gap, so the index there is the real part of a complex one, which we haven't tested and which can change fast with the wavelength. The mean index doesn't rise from 656 nm to 486, where it is 4.18 and 2.84, so it has no Abbe number.", "Sunlight (AM1.5G) offers 35.2 mA/cm² above the band gap of 1.33 eV, of which a film 500 nm thick on a mirror, with no reflection at its front, absorbs 18.6 by direct transitions. With only the radiative loss of a perfect absorber with that gap, a film's efficiency would be 17.5%. With so indirect a gap a real film also absorbs with a phonon's help, as silicon does, and could be far more efficient. That is as uncertain as the absorption near the edge.", "The shift exceeds the gap that it corrects, so the strength of the absorption near the edge is uncertain. Where that absorption is strong, the index is uncertain too, even at long wavelengths. In a magnet one shift for all transitions is crude, and those within an ion's own shell, which colour many such crystals, are missing. Its magnetic order, with its orbitals, has less symmetry than the given structure, and so adds to any difference between polarisations. Domains, or warmth, would average that part out. With Tl, spin–orbit coupling could lower the edge by anything from almost nothing to about 1.2 eV, and no value from this spectrum is corrected for that. If p, d or f levels of Tl form a band edge, spin–orbit coupling mixes them, which can brighten a weak or forbidden transition, though not one that parity forbids.", "The order of its spins splits polarisations that the given structure makes alike, so the spread of the onsets is unsure, and the birefringence may owe something to that order.", "The remaining notes are on the crystal's structure and ground state.", "The magnetic order is undecided, since the states that were compared may fill their orbitals differently.", "In its magnetic order, a distortion strains the crystal by up to 1.6%, which is averaged out in the structure that is given."]}, "run_times": {"this_property": ["HSE06 single point with band energies (10 atoms, 36 k-points, bands at 8 k-points, spin-polarised): 73 s on 16 vCPUs (Intel Xeon).", "r²SCAN single point with independent-particle optics (10 atoms, 200 k-points, 100-point k-mesh for the optics, 132 bands, k·p interpolation between the k-points, spin-polarised): 4.8 min on 4 vCPUs (Intel Xeon).", "r²SCAN single point with independent-particle optics (10 atoms, 200 k-points, 1 k-point for the optics, 23 empty bands, spin-polarised): 5.3 min on 4 vCPUs (Intel Xeon).", "Together these used 60 vCPU-minutes."]}}